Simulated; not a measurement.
{"title": "Diffusion of Na through hexagonal VN, by V vacancies", "series": ["Guests in hexagonal VN, on the V site", "Na in conducting nitrides, on a metal's site"], "method": "Plane-wave PAW DFT in our DFT code, in a neutral periodic cell of the ideal crystal, of fixed size, at 0 K, with no zero-point energy or spin–orbit coupling. The learned potential PET-OMat-S 1.0 proposed starting structures, and gives none of the values. r²SCAN relaxed them with quicker settings: a 2×2×2 k-mesh, a smearing of 0.2 eV, coarser grids, larger cores for a host's late metals, and plane waves that fade out around 390 eV. r²SCAN's energies are single points at those structures, on a 6×6×6 mesh (interpolated from a coarser one) with that cutoff at 510 eV and a search for lower electronic and magnetic states, and are extrapolated from a smearing of 0.1 eV to none. PBEsol, RPBE and optB86b-vdW gave single points on the coarse mesh, with spin only where r²SCAN has moments and with those structures stretched to each one's own lattice, and take r²SCAN's correction for the mesh.", "search": "The potential found 9 forms and tried 32 paths between them. r²SCAN then made 8 relaxations, screened the saddles that could matter by single points, and made 5 climbing-image elastic bands, from bent starts. No saddle's vibrations were calculated. The search allows one vacancy, within 4.8 Å of the guest, and at most one host atom on a wrong site, so it leaves out clusters of vacancies. This is diffusion through the perfect lattice, while in a real film grain boundaries are often much faster.", "definitions": "The migration barrier is the highest saddle of the lowest path found on which the guest can travel without end, over the defect's lowest form. The pair has to travel as a whole, so the vacancy must also get round the guest, or leave it and come back. A binding energy is positive where the two attract. The activation energies are the highest saddle over the lone guest on its site, with and without the cost of making the vacancy, and hold at low temperature while few guests are paired. But where a vacancy costs less than the binding energy, most guests on these sites are paired in equilibrium, so the one with equilibrium vacancies counts from the pair, and equals the migration barrier. Clusters aren't allowed for. A guest that prefers another sort of site has to pay that difference too. A removed host atom goes to a reservoir at either of two limits. Each is where the host meets that pure element (body-centred cubic V; N₂ gas) or, if that comes first, where the other element's vacancies cost nothing. Each method has its own limits, which are named as in r²SCAN. These are outer bounds, which ignore antisites, the host's other compounds and any that the guest would form. A relaxation volume is by how much the defect would swell the crystal at a fixed shape (which the bulk modulus also assumes), and directions are on the conventional cell's three axes.", "known_errors": "Against measurements, the main method's activation energies with equilibrium vacancies, taken at a pure element's chemical potential or midway between the two and not at these records' narrower limits, were 51% off on average (2.25 eV, and at worst 101% too high, for Mo in MoSi₂) for 10 cases in TiC, ZrC, NbC, NiAl, MoSi₂, TiSi₂, CoSi₂ and TiN, and 9 were too high. That misses our mark for the values. The other functionals erred alike. The cell's size and the search's limits explain a part. The rest, which wasn't tested, is probably that real samples are off stoichiometry, and diffuse by clusters of defects or along boundaries. So diffusion in a real film may be many decades faster. The barrier wasn't checked apart from the other terms. In tests, a final mesh 1.6 times as dense moved 9 barriers by 0.01 eV on average (0.4% of their size, and 0.03 eV at most), and 21 vacancies' formation energies by 0.03 eV on average (1.4% of their size, and 0.13 eV at most). Cells of twice the size moved 14 barriers by 0.09 eV on average (3.0% of their size, and 0.39 eV at most), and 12 vacancies' formation energies by 0.07 eV on average (2.3% of their size, and 0.29 eV at most). VASP in our DFT code's place moved 7 barriers by 0.01 eV on average (0.3% of their size, and 0.02 eV at most), and 4 vacancies' formation energies by 0.01 eV on average (0.3% of their size, and 0.02 eV at most). The search can miss a lower path or form. Of 53 routes that a test searched again, twice as hard and with other potentials, 4 ended with a saddle or a resting form over 0.1 eV lower, and 2 with one that much higher, by up to 23% of the barrier. Binding energies are less sure in proportion. The denser mesh moved 7 of them by 0.03 eV on average (9% of their size, and 0.06 eV at most), and the larger cells moved 10 by 0.04 eV (10%, and 0.14 eV at most).", "doubts": ["Some of these results are doubtful; see the notes after them."], "host": {"name": "hexagonal VN", "structure": "WC type", "space_group": "P-6m2 (187)", "r²SCAN lattice constants, Å": [2.728, 2.728, 2.633], "r²SCAN bulk modulus, GPa": 359, "supercell": "128 sites, at least 10.53 Å from their images", "formation energy, eV per atom": {"r²SCAN": -1.35, "PBEsol": -1.38, "RPBE": -0.97, "optB86b-vdW": -1.37}, "r²SCAN mean Bader charges, e": {"V": 1.49, "N": -1.49}, "r²SCAN chemical potentials, in eV from the pure elements'": {"V-rich": {"V": 0.0, "N": -2.71}, "N-rich": {"V": -2.71, "N": 0.0}}}, "values": {"migration barrier, eV": {"r²SCAN": 2.49, "PBEsol": 2.74, "RPBE": 2.48, "optB86b-vdW": 2.63}, "vacancy's formation energy, eV": {"against pure V": {"r²SCAN": 4.66, "PBEsol": 4.79, "RPBE": 4.03, "optB86b-vdW": 4.69}, "V-rich": {"r²SCAN": 4.66, "PBEsol": 4.79, "RPBE": 4.03, "optB86b-vdW": 4.69}, "N-rich": {"r²SCAN": 1.95, "PBEsol": 2.03, "RPBE": 2.08, "optB86b-vdW": 1.96}}, "activation energy with equilibrium vacancies, eV": {"V-rich": {"r²SCAN": 6.66, "PBEsol": 6.96, "RPBE": 5.97, "optB86b-vdW": 6.75}, "N-rich": {"r²SCAN": 3.95, "PBEsol": 4.2, "RPBE": 4.03, "optB86b-vdW": 4.01}}, "binding energy of the lowest pair, eV": {"r²SCAN": 0.49, "PBEsol": 0.58, "RPBE": 0.53, "optB86b-vdW": 0.57}, "activation energy at a fixed concentration of vacancies, eV": {"r²SCAN": 2.0, "PBEsol": 2.17, "RPBE": 1.95, "optB86b-vdW": 2.06}, "r²SCAN binding energy of a pair 4.72 Å apart, partly with the quicker settings, eV": -0.06, "the path's highest hop that moves the guest": {"in which": "the guest moves 1.23 Å", "its top over the lowest pair, eV": {"r²SCAN": 0.53, "PBEsol": 0.53, "RPBE": 0.5, "optB86b-vdW": 0.53}}, "directions": "That barrier is for travel within the (0 0 1) plane or any equivalent. A vacancy that goes further than 4.8 Å from the guest wasn't tried, and might open more directions at that barrier.", "migration barrier in all three dimensions (an upper bound), eV": {"r²SCAN": 2.96, "PBEsol": 3.11, "RPBE": 2.82, "optB86b-vdW": 3.02}, "agreement": "r²SCAN, PBEsol, RPBE and optB86b-vdW put the migration barrier from 2.48 to 2.74 eV, a spread of 10% of r²SCAN's value."}, "rates": {"about": "Each is log₁₀ of a rate in s⁻¹, as ν exp(−E/kT) with that functional's energy. ν is 5.9 THz, the frequency in a sine-shaped well of the limiting hop's r²SCAN height, length and mass. That leaves out the entropy and the number of equivalent hops, which can add two or more decades, and an error of 0.1 eV is 0.75 decades at 400 °C.", "one pair's passages over the highest saddle": {"100 °C": {"r²SCAN": -20.9, "PBEsol": -24.3, "RPBE": -20.7, "optB86b-vdW": -22.7}, "400 °C": {"r²SCAN": -5.9, "PBEsol": -7.8, "RPBE": -5.8, "optB86b-vdW": -6.9}, "800 °C": {"r²SCAN": 1.1, "PBEsol": -0.1, "RPBE": 1.1, "optB86b-vdW": 0.4}}}, "the lowest form, in r²SCAN": {"form": "The guest is on a site of V, 0.14 Å from its centre. Empty site: V (2.6 Å from the guest).", "guest's nearest atoms' distances, Å": {"N": [2.12, 2.12, 2.16, 2.16, 2.27, 2.27], "V": [2.61, 2.61, 2.64, 2.68]}, "guest's Bader charge, e": 0.8, "guest's Bader volume, Å³": 5.7, "guest's moment, μB": 0.0, "relaxation volume, Å³": 2.3, "atoms around the guest (x y z from it, Å)": "N 1.24 -0.93 1.45; N 1.24 -0.93 -1.45; N -0.13 1.66 -1.39; N -0.13 1.66 1.39; N -1.58 -0.86 -1.38; N -1.58 -0.86 1.38; V -0.14 -0.04 -2.60; V -0.14 -0.04 2.60; V 1.25 -2.33 0.00; V 1.24 2.37 0.00; V -1.48 2.37 0.00; V -1.53 -2.39 0.00; V -2.88 -0.06 0.00; N 2.58 1.64 -1.36; N 2.58 1.64 1.36; N -0.14 -3.18 -1.30; N -0.14 -3.18 1.30; N -2.86 1.54 -1.30; N -2.86 1.54 1.30"}, "the highest saddle, in r²SCAN": {"on a hop in which": "an atom of V moves 2.66 Å", "that atom's nearest atoms' distances, Å": {"N": [1.85, 1.85, 2.17, 2.17, 2.36, 2.36], "V": [2.23]}, "guest's nearest atoms' distances, Å": {"N": [2.13, 2.13, 2.17, 2.17, 2.25, 2.25], "V": [2.61, 2.61, 2.66, 2.68]}, "guest's Bader charge, e": 0.8, "guest's Bader volume, Å³": 5.7, "guest's moment, μB": 0.03, "relaxation volume, Å³": 5.0, "atoms around the guest (x y z from it, Å)": "N 1.24 -0.93 -1.46; N 1.24 -0.93 1.46; N -0.15 1.66 -1.38; N -0.15 1.66 1.38; N -1.56 -0.87 1.38; N -1.56 -0.87 -1.38; V -0.14 -0.04 -2.61; V -0.14 -0.04 2.61; V 1.25 -2.34 0.00; V 1.20 2.39 0.00; V -1.50 2.37 0.00; V -2.83 -0.06 0.00; V -1.51 -2.41 0.00; N 2.50 1.58 1.38; N 2.50 1.58 -1.38; N -0.12 -3.18 -1.30; N -0.12 -3.18 1.30; N -2.85 1.54 -1.30; N -2.85 1.54 1.30"}, "path": {"about": "Energies here are r²SCAN's with the quicker settings, over form A, which is the lowest with the final ones. These hops can be repeated without end, and each round advances the guest by 2.36 Å along [1 2 0] on average.", "forms": {"A": {"energy, eV": 0.0, "form": "The guest is on a site of V, 0.14 Å from its centre. Empty site: V (2.6 Å from the guest)."}, "B": {"energy, eV": 0.62, "form": "The guest is on a site of V, 0.01 Å from its centre. Empty site: V (4.7 Å from the guest)."}, "C": {"energy, eV": 0.52, "form": "The guest lies off the sites, 1.37 Å from the nearest. Empty sites: V (1.4 Å from the guest), V (1.5 Å from the guest)."}}, "hops": [{"from": "A", "to": "B", "in which": "an atom of V moves 2.66 Å", "top, eV": 2.56}, {"from": "B", "to": "A", "in which": "an atom of V moves 2.66 Å", "top, eV": 2.56}, {"from": "A", "to": "C", "in which": "the guest moves 1.23 Å", "top, eV": 0.52}, {"from": "C", "to": "A", "in which": "the guest moves 1.23 Å", "top, eV": 0.52}, {"from": "A", "to": "A", "in which": "an atom of V moves 2.6 Å", "top, eV": 1.69}]}, "notes_on_the_results": {"doubts": ["The final run for the highest saddle fell 0.14 eV into another electronic or magnetic state, and the atoms weren't relaxed again.", "The final run for another saddle fell 0.14 eV into another electronic or magnetic state, and the atoms weren't relaxed again.", "The final run for the lone guest fell 0.17 eV into another electronic or magnetic state, and the atoms weren't relaxed again."]}, "run_times": ["r²SCAN relaxation of the perfect supercell, in our DFT code (128 atoms): 50 s on 16 vCPUs (AMD EPYC).", "r²SCAN single points at the full cutoff, on the fine mesh with a search for lower electronic states, and on the coarse mesh, in our DFT code, 2 runs (127 to 128 atoms): 379 to 614 s each on 32 vCPUs (AMD EPYC).", "single points in PBEsol, RPBE, optB86b-vdW, in our DFT code, 2 runs (127 to 128 atoms): 97 to 128 s each on 8 vCPUs (AMD EPYC).", "relaxations of a reference crystal or molecule in each functional, in our DFT code, 8 runs (1 to 2 atoms): 7 to 26 s each on 8 vCPUs (AMD EPYC).", "a search for forms and paths with the learned potential PET-OMat-S 1.0, which only proposes structures (127 atoms): 355 s on 8 vCPUs (AMD EPYC).", "a stretch of the search for the lowest path, which is many r²SCAN relaxations and elastic bands, in our DFT code (127 atoms): 129 s on one H100.", "r²SCAN single points at the full cutoff, on the fine mesh with a search for lower electronic states, and on the coarse mesh, in our DFT code, 5 runs (127 to 128 atoms): 64 to 102 s each on one H100.", "single points in PBEsol, RPBE, optB86b-vdW, in our DFT code, 2 runs (127 to 128 atoms): 49 to 122 s each on one H100.", "a search for single sites' forms with the learned potential PET-OMat-S 1.0, which only proposes structures, 2 runs (127 to 128 atoms): 71 to 734 s each on 4 vCPUs (AMD EPYC).", "r²SCAN relaxations of one site, in our DFT code, 2 runs (127 to 128 atoms): 66 to 135 s each on 8 vCPUs (AMD EPYC, Intel Xeon Platinum 8488C)."]}